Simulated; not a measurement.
{"formula": "C2H9Cl2NNiO4", "space_group": "P2_1", "property": "orbital make-up of the electronic states", "method": {"name": "r²SCAN+U+rVV10 (U = 2.4 eV on Ni), with Löwdin's projections of the states", "program": "our DFT code", "known_error": "In our tests on eleven compounds of Cr to Ni, VASP's U, which acts on other orbitals than our DFT code's, gave the d states 1 to 9 points more of the valence edge, in one made the lowest empty state another band's, and moved the d states' centre up by up to 0.4 eV and the anion's p down by up to 0.6 in the five where those were compared, while another choice of orbitals often changes a share by 10 to 60% of itself."}, "notes": ["Our DFT code projects the states on free atoms' orbitals, made orthogonal by Löwdin's method, and our own script averages over energy, so counts and shares are approximate.", "A shell's centre is the mean energy of the middle 80% of its filled states, over all its element's atoms, and its marks are the means around their 10% and 90% points. Its count includes its share of the bonds, so a formally empty shell has one too.", "What a shell has below the lowest energy that is counted, as in the 2s bands of N, O and F, is left out, so its count can be short.", "Energies are from the valence-band top, and states are counted down to −12 eV. A shell may have gaps between its marks, so its centre is a mean and needn't be a level. Weight in a distant band can pull a mark far out, and the centre too.", "The U lowers the filled states of the shell that it acts on and raises the empty ones, so these figures depend on its size.", "The shares of the highest filled and the lowest empty state are means over any states that are degenerate with them. Those within 0.3 eV can differ, since a flatter band nearby can outweigh that state.", "The rest of the states lies in shells that aren't named, such as most elements' outer s, or in no orbital, as between the atoms. Most metals' empty p shells aren't projected on, so their neighbours' counts and shares take in part of that weight.", "The remaining notes are on the crystal's structure and ground state.", "In our tests on oxides of divalent Mn or Ni, the gap in r²SCAN with a U was mostly too narrow, by up to 1.8 eV.", "r²SCAN+U+rVV10 can choose the wrong magnetic order, or give one to a crystal that really has none."], "caution": "The crystal's structure or ground state is in some doubt; see the notes after the results.", "structure": {"cell": {"a": 8.127, "b": 5.372, "c": 8.282, "beta": 90.51}, "sites": [["N", "2a", 0.1594, 0, 0.3622], ["H", "2a", 0.0751, 0.8752, 0.3153], ["H", "2a", 0.0978, 0.5261, 0.0325], ["H", "2a", 0.1217, 0.6845, 0.8746], ["H", "2a", 0.1298, 0.1749, 0.3211], ["H", "2a", 0.1452, 0.0004, 0.4855], ["H", "2a", 0.3479, 0.7323, 0.3417], ["H", "2a", 0.373, 0.8124, 0.7188], ["H", "2a", 0.4156, 1.0337, 0.3922], ["H", "2a", 0.4704, 0.9071, 0.8729], ["Ni", "2a", 0.2866, 0.2529, 0.8371], ["C", "2a", 0.3292, 0.9293, 0.3167], ["C", "2a", 0.3623, 0.9849, 0.1411], ["O", "2a", 0.1671, 0.5479, 0.938], ["O", "2a", 0.2547, 0.1048, 0.0639], ["O", "2a", 0.4304, 0.9563, 0.7646], ["O", "2a", 0.5032, 0.4129, 0.9178], ["Cl", "2a", 0.0374, 0.0185, 0.7503], ["Cl", "2a", 0.2716, 0.4719, 0.5897]], "relaxed_in": "r²SCAN+U+rVV10 (U = 2.4 eV on Ni)", "starting_structure": "a measured one from the Crystallography Open Database"}, "values": {"filled_shells": {"N 2p": {"electrons_per_atom": 3.8, "centre_eV": -7.7, "lower_mark_eV": -8.9, "upper_mark_eV": -4.8}, "H 1s": {"electrons_per_atom": 0.4, "centre_eV": -6.68, "lower_mark_eV": -8.6, "upper_mark_eV": -3.4}, "Ni 3d": {"electrons_per_atom": 8.2, "centre_eV": -2.43, "lower_mark_eV": -4.8, "upper_mark_eV": -0.8}, "C 2p": {"electrons_per_atom": 2.3, "centre_eV": -5.59, "lower_mark_eV": -8.6, "upper_mark_eV": -2.5}, "O 2p": {"electrons_per_atom": 4.9, "centre_eV": -3.96, "lower_mark_eV": -7.9, "upper_mark_eV": -1.0}, "Cl 3p": {"electrons_per_atom": 5.6, "centre_eV": -1.44, "lower_mark_eV": -3.2, "upper_mark_eV": -0.5}}, "shares_within_0.3_eV_of_the_valence_band_top_percent": {"Cl 3p": 46, "O 2p": 30, "Ni 3d": 18, "C 2p": 3, "H 1s": 1, "the rest": 2}, "shares_within_0.3_eV_of_the_conduction_band_bottom_percent": {"Ni 3d": 84, "Cl 3p": 6, "O 2p": 5, "C 2p": 1, "H 1s": 1, "the rest": 4}, "shares_of_the_highest_filled_state_percent": {"Cl 3p": 41, "O 2p": 37, "Ni 3d": 17, "C 2p": 3, "the rest": 2}, "shares_of_the_lowest_empty_state_percent": {"Ni 3d": 85, "Cl 3p": 5, "O 2p": 4, "H 1s": 1, "C 2p": 1, "the rest": 4}, "other_spins_edge_below_the_valence_band_top_eV": 0.37, "other_spins_edge_above_the_conduction_band_bottom_eV": 1.36, "top_and_bottom_have_opposite_spins": true}, "ground_state": {"method": "r²SCAN+U+rVV10", "program": "our DFT code", "energy_above_hull_meV_per_atom": 66, "magnetic_order": "ferromagnetic", "kind_of_order_is_decided_in_this_method": false}, "notes_on_the_results": {"notes": ["The remaining notes are on the crystal's structure and ground state.", "The magnetic order is undecided, since the lowest states are too close to rank with confidence.", "The gap depends on the order: in r²SCAN+U+rVV10 and on the same k-points, another state, with opposed spins and no net moment, has a gap that is 0.09 eV wider."]}, "run_times": {"this_property": ["Our DFT code, r²SCAN+U+rVV10 single point with density of states (38 atoms, 45 k-points, 539-point k-mesh for the density of states, spin-polarised): 3.7 min on 16 vCPUs (AMD EPYC)."]}}